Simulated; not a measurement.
{"formula": "WCo2Ni", "space_group": "I4/mmm", "property": "orbital make-up of the electronic states", "method": {"name": "r²SCAN, with Löwdin's projections of the states", "program": "our DFT code", "known_error": "In our tests on 61 crystals, our DFT code and VASP agreed within 0.05 eV on a centre and 1 point on a share nine times in ten, but another choice of orbitals often changes a share by 10 to 60% of itself, and typically moves a centre by 0.1 eV, or by 0.3 for an early metal's d and 0.7 for a metal's p."}, "notes": ["Our DFT code projects the states on free atoms' orbitals, made orthogonal by Löwdin's method, and our own script averages over energy, so counts and shares are approximate.", "A shell's centre is the mean energy of the middle 80% of its filled states, over all its element's atoms, and its marks are the means around their 10% and 90% points. Its count includes its share of the bonds, so a formally empty shell has one too.", "Energies are from the Fermi level, and states are counted down to −12 eV, or −17 for W 5d. A shell may have gaps between its marks, so its centre is a mean and needn't be a level. Weight in a distant band can pull a mark far out, and the centre too.", "Densities of states are of both spins, and are converged to about 5%, except beside narrow peaks and in dips. Those at the Fermi level are averaged over about 0.1 eV, so beside a steep edge they take in its tail.", "The rest of the states lies in shells that aren't named, such as most elements' outer s, or in no orbital, as between the atoms. Most metals' empty p shells aren't projected on, so their neighbours' counts and shares take in part of that weight.", "These states are calculated without spin–orbit coupling, which would split W 5d.", "The remaining notes are on the crystal's structure and ground state.", "r²SCAN puts the magnetic metals Cr, Fe and Co too low in energy beside many of their compounds, so one that has been made can seem unstable, most of all where that element is among its competing phases.", "r²SCAN can give a metal moments that are too large, or that the real one lacks, and can choose the wrong order."], "structure": {"cell": {"a": 3.66, "c": 6.975}, "sites": [["W", "2a", 0, 0, 0], ["Co", "4d", 0, 0.5, 0.25], ["Ni", "2b", 0, 0, 0.5]], "relaxed_in": "r²SCAN", "starting_structure": "a calculated one from the Alexandria database"}, "values": {"filled_shells": {"W 5d": {"electrons_per_atom": 5.1, "centre_eV": -3.47, "lower_mark_eV": -5.5, "upper_mark_eV": -1.0}, "Co 3d": {"electrons_per_atom": 7.8, "centre_eV": -2.47, "lower_mark_eV": -4.6, "upper_mark_eV": -0.7}, "Ni 3d": {"electrons_per_atom": 8.8, "centre_eV": -2.28, "lower_mark_eV": -4.3, "upper_mark_eV": -0.6}}, "states_at_the_fermi_level_per_eV_per_atom": 0.67, "mean_states_per_eV_per_atom_in_ranges_from_the_fermi_level": {"−1.5 to 0 eV": 1.25, "−0.3 to 0 eV": 0.56, "0 to 0.3 eV": 0.83, "0 to 1.5 eV": 0.79}, "shares_at_the_fermi_level_percent": {"Co 3d": 55, "Ni 3d": 26, "W 5d": 13, "the rest": 7}, "states_at_the_fermi_level_per_eV_per_atom_of_its_element": {"W 5d": 0.34, "Co 3d": 0.73, "Ni 3d": 0.7}}, "ground_state": {"method": "r²SCAN", "program": "our DFT code", "energy_above_hull_meV_per_atom": 126, "magnetic_order": "antiferromagnetic"}, "notes_on_the_results": {"notes": ["Within 1.5 eV of the Fermi level the density of states, per eV and atom and averaged over about 0.1 eV, is highest (1.72) at −0.60 eV. Within 1.5 eV of the Fermi level it is lowest (0.56) at −0.15 eV."]}, "run_times": {"this_property": ["Our DFT code, r²SCAN single point with density of states (4 atoms, 11×11×11 k-mesh, 20×20×20 k-mesh for the density of states, spin-polarised): 40 s on 16 vCPUs (AMD EPYC)."]}}